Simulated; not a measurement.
{"material": "amorphous Si₅₈Mg₂₁P₂₁ oxide", "nominal_atomic_percent": {"Mg": 7.25, "O": 65.46, "P": 7.25, "Si": 20.03}, "how_its_cells_were_made": "The learned potential PET-MAD-S 1.6 cooled 6 melts of about 101 atoms (starting temperature 3800 to 4300 K) at 83 to 95 K/ps, with its pressure corrected to DFT's, to 45% of their starting temperature, and then to 300 K in a few ps. VASP, in r²SCAN+rVV10 without spin, then relaxed each glass's atoms and volume at 0 K. Springs kept the hot anions from pairing. So fast a quench leaves more disorder than a real glass has, and the composition may really crystallise or unmix.", "cell": "Number 2 of 6. One cell's values scatter about the glass's.", "atoms_in_the_cell": {"Mg": 8, "O": 63, "P": 6, "Si": 20}, "structure": {"method": "A learned potential's quench, last relaxed in r²SCAN+rVV10 by our DFT code.", "cubic_cell_side_angstrom": 10.741, "positions_angstrom": {"Mg": [[7.72, 9.47, 3.19], [8.01, 2.91, 10.24], [6.22, 8.62, 0.93], [2.66, 8.84, 0.77], [5.05, 1.69, 9.16], [7.48, 2.08, 4.49], [5.12, 2.94, 6.26], [2.74, 2.64, 7.45]], "O": [[6.2, 5.56, 8.99], [6.37, 6.1, 4.14], [6.21, 8.26, 9.16], [10.71, 7.08, 4.93], [2.87, 1.92, 9.44], [9.34, 9.46, 9.87], [9.33, 7.0, 0.28], [9.92, 1.09, 3.16], [9.55, 1.19, 7.65], [6.96, 6.83, 1.08], [5.37, 1.35, 2.04], [1.61, 1.84, 0.92], [2.12, 3.31, 3.19], [7.33, 8.43, 5.07], [9.97, 4.58, 4.45], [2.97, 9.95, 5.38], [2.12, 7.08, 0.33], [6.16, 3.54, 4.76], [2.16, 10.44, 10.5], [10.23, 3.47, 2.0], [7.39, 2.03, 6.52], [0.45, 1.19, 9.51], [5.81, 9.51, 2.71], [5.48, 9.86, 6.23], [4.13, 4.9, 3.64], [3.86, 5.2, 10.14], [7.4, 0.14, 4.58], [9.53, 9.17, 3.59], [9.66, 3.18, 9.16], [7.34, 1.45, 8.91], [6.34, 6.92, 6.86], [10.57, 10.07, 1.37], [2.08, 8.01, 3.53], [3.85, 3.04, 1.23], [1.51, 5.36, 9.08], [9.07, 1.31, 0.62], [7.86, 9.75, 1.21], [1.11, 10.43, 3.75], [1.95, 5.54, 4.73], [1.91, 7.14, 7.12], [0.82, 2.64, 7.49], [3.24, 3.46, 5.7], [8.37, 7.16, 8.61], [10.6, 5.51, 7.02], [7.88, 2.53, 2.68], [6.0, 2.67, 0.05], [7.81, 10.35, 7.15], [0.09, 7.56, 8.84], [4.74, 0.77, 4.37], [3.96, 7.51, 5.73], [0.56, 5.94, 2.63], [3.95, 5.84, 7.6], [3.77, 8.28, 8.22], [8.41, 6.09, 5.77], [4.11, 1.29, 6.85], [5.92, 3.98, 2.19], [4.95, 10.58, 9.05], [4.73, 3.48, 8.19], [8.76, 5.69, 2.34], [1.78, 4.46, 0.75], [4.46, 8.75, 0.11], [3.36, 10.1, 2.66], [8.14, 4.76, 0.13]], "P": [[1.87, 1.13, 10.27], [7.96, 1.11, 7.58], [8.22, 6.03, 0.9], [10.52, 2.2, 8.45], [3.47, 7.24, 7.08], [5.34, 2.77, 1.41]], "Si": [[4.27, 0.09, 5.8], [2.84, 4.24, 4.37], [9.19, 10.32, 0.53], [2.31, 5.65, 10.5], [9.45, 7.85, 9.6], [9.27, 2.11, 2.11], [9.95, 5.8, 5.57], [2.41, 9.56, 3.92], [2.26, 3.21, 1.58], [10.44, 10.29, 3.02], [0.81, 6.36, 8.04], [7.05, 6.85, 5.42], [4.78, 9.06, 9.3], [4.69, 4.99, 8.79], [6.79, 6.96, 8.41], [5.7, 4.66, 3.72], [10.09, 4.86, 2.83], [1.19, 6.71, 3.92], [7.01, 9.89, 5.76], [4.87, 0.02, 2.93]]}}, "density": {"method": "The volume that VASP's r²SCAN+rVV10 gave after the learned potential's quench.", "known_error": "It was 4% from the measured density (root mean square) in 45 oxide glasses and dense films.", "g_per_cm3": 2.61}, "thermal_conductivity": {"method": "Calculated by the harmonic theory of Allen and Feldman, in r²SCAN+rVV10 without spin, by our plane-wave PAW DFT code. That relaxed the cell's atoms again at its volume, to 0.003 eV/Å, and found its force constants by perturbation theory, at 500 eV and Γ. They were interpolated to 4×4×4 wavevectors, with the long-ranged forces of the Born charges. A mode's diffusivity sums its couplings to the others by the heat flux, and we gave that sum's delta function a Gaussian's standard deviation of 1.5 meV, which is four spacings of the lower half of the modes. The modes have Bose–Einstein statistics, and the structure is frozen at every temperature. Anharmonicity, the long free paths of sound waves, any electrons' heat and a film's interfaces are left out.", "known_error": "It usually reads low, and it failed its check on films. For about 55 bulk oxide glasses at room temperature, it gave a median 0.8 of the measured value, and 0.65 to 1.1 for eight in ten. About a quarter of those were measured as diffusivities, which we multiplied by our own heat capacities. For 19 oxide and nitride films the median was 0.8 too, but that range was 0.5 to 1.6, and it predicted the changes between one laboratory's films no better than assuming none. In–Zn and In–Ga–Zn oxides read 0.45 to 0.75, and no oxide of Hf or Zr could be checked. Other temperatures are nearly unchecked, and the cold values can be much lower still, as Si₃N₄'s was at 100 K.", "at_300_k_w_per_m_k": 0.92, "along_x_y_and_z_at_300_k_w_per_m_k": [1.03, 0.898, 0.827], "by_temperature_w_per_m_k": {"100 K": 0.445, "150 K": 0.627, "200 K": 0.756, "250 K": 0.85, "300 K": 0.92, "400 K": 1.02, "500 K": 1.08, "600 K": 1.12}}, "dielectric_response": {"method": "Perturbation theory in r²SCAN+rVV10 by our DFT code, on a shifted 2×2×2 mesh, with the ions' part from the harmonic modes at Γ. One soft mode can dominate that part in a cell.", "known_error": "These weren't themselves checked against measurements. In 356 oxide cells both constants were a median 2% above those of a method in VASP, whose static constant erred by about 25% against measured oxides. That one was 1.6 to 1.8 times too high for five of nine films with much La or Zr, and only 0.4 to 0.6 of the four highest measured constants, those of Nb₂O₅, SrTa₂O₆, LaLuO₃ and a bismuth borate.", "electronic_dielectric_constant": 2.4, "static_dielectric_constant": 5.29, "mean_born_charges_e": {"Mg": 2.09, "O": -1.62, "P": 3.53, "Si": 3.2}}, "run_times": ["r²SCAN+rVV10 relaxation, perturbation theory with a field and Allen–Feldman sums in our DFT code (97 atoms): 411 s on 16 vCPUs (AMD EPYC)."]}